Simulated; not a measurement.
{"formula": "K3Br2Cl", "space_group": "P-3m1", "property": "refractive index and optical absorption", "method": {"name": "r²SCAN+rVV10 by independent particles, moved to HSE06's gap, without excitons, local fields, phonons or spin–orbit coupling", "program": "dft", "known_error": "In our tests on 54 crystals with direct gaps over 1.2 eV, it missed the refractive index measured below the gap by 3% on average, while Abbe numbers were about a quarter too high, and absorption near the edge was often only half the measured."}, "notes": ["The onsets rest on HSE06's gap, which is too narrow in such halides, and leave out excitons, which lower a real edge and so take back part of that error. In our tests on five, that gap lay from 1.5 eV under the measured edge of absorption to 0.3 above it.", "The remaining notes are on the crystal's structure and ground state.", "The gap of a halide in r²SCAN+rVV10 is typically 25 to 35% too narrow, by our tests."], "caution": "Some of these results are doubtful; see the notes after them.", "structure": {"cell": {"a": 4.551, "c": 11.153}, "sites": [["K", "1a", 0, 0, 0], ["K", "2d", "1/3", "2/3", 0.3444], ["Br", "2d", "1/3", "2/3", 0.8277], ["Cl", "1b", 0, 0, 0.5]], "relaxed_in": "r²SCAN+rVV10", "starting_structure": "a calculated one from the Open Quantum Materials Database"}, "values": {"refractive_index_at_long_wavelengths": 1.59, "electronic_permittivity": 2.54, "refractive_index_at_589_nm": 1.61, "birefringence_at_long_wavelengths": 0.001, "birefringence_at_589_nm": 0.001, "abbe_number": 42, "onset_of_direct_absorption_at_1_per_μm_eV": 5.81, "onset_above_band_gap_eV": 0.03, "onset_of_direct_absorption_at_10_per_μm_eV": 6.7, "direct_absorption_at_589_nm_per_μm": 0, "efficiency_of_an_ideal_solar_cell_0.5_μm_thick_by_direct_absorption_percent": 0.0}, "ground_state": {"method": "r²SCAN+rVV10", "program": "dft", "energy_above_hull_meV_per_atom": 2, "magnetic_order": "none"}, "notes_on_the_results": {"notes": ["Every transition is moved up by 0.65 eV, which makes the least direct gap 5.78 eV, as in HSE06. That is also its band gap.", "The transition across r²SCAN+rVV10's least direct gap, at Γ, is allowed: its Kane energy 2|p|²/m is 4.08 eV, as a mean over polarisations (6.1 across c and 0.00 along c). That is summed over the 2 transitions within about 0.03 eV of the lowest. Another strong transition lies only 0.14 eV higher, and isn't counted.", "Some polarisation reaches 1 per μm at 5.80 eV, and at 5.93 eV all of them do, a spread of 0.13 eV. By axis, it is first reached at 5.80 eV across c and 5.93 eV along c.", "Up to 13 eV, the mean ε₂, smoothed by 0.1 eV, has peaks of 4.1 at 8.3 eV and 4.4 at 10.9 eV.", "Spin–orbit coupling, which is left out, narrows the least direct gap by 0.16 eV, and may move the onsets by as much."]}, "run_times": {"this_property": ["HSE06 single point with band energies (6 atoms, 36 k-points, bands at 3 k-points): 9 s on 16 vCPUs (AMD EPYC).", "r²SCAN+rVV10 single point with independent-particle optics (6 atoms, 72 k-points, 59 bands, k·p interpolation between the k-points): 32 s on 4 vCPUs (Intel Xeon).", "r²SCAN+rVV10 single point with independent-particle optics (6 atoms, 72 k-points, 1 k-point for the optics, 20 empty bands): 14 s on 4 vCPUs (Intel Xeon).", "Together these used 5.5 vCPU-minutes."]}}